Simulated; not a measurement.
{"step": "Ta(CH3C(CH2)(CH3)N)* → Ta* + CH3C(CH2)(CH3)N*", "face": "TaSi₂(10-12)", "about": "Part of a network of reactions for the thermal atomic layer deposition of TaSi2 on itself. The slab was cut from the crystal at rev-vdW-DF2's lattice (a = 4.800, c = 6.586 Å), and is 7.6 Å thick, with its lowest 52% of atoms held and Si outermost. In rev-vdW-DF2 it had the lowest surface energy of 24 endings of 6 low-index faces that aren't polar, each in its smallest cell, at chemical potentials midway between those of the film's equilibria with its two neighbouring solids. In rev-vdW-DF2's tests of this slab with Cl, CO and an adatom, a finer k-mesh than the energies' moved an energy of adsorption by up to 0.009 eV (0.6%), a wider cell (where the site was the same) by 0.01 eV (0.7%), and more held layers by 0.06 eV (3.8%), where the percentages are of those energies' mean size.", "method": "Plane-wave PAW DFT in our DFT code. rev-vdW-DF2 made the structures and vibrations, from starts that learned potentials proposed, and r²SCAN+rVV10, optB88-vdW and RPBE are single points on those structures. optB88-vdW is close kin to rev-vdW-DF2, so their agreement shows little, and RPBE has no dispersion, so it binds large fragments too weakly. A star marks what is adsorbed. Each fragment is alone in its cell on a clean face, where a film that grows is crowded and rough. Energies are electronic, with no zero-point energy unless they say so. The slab is Ta27Si60, with its lowest 45 atoms held, in a cell of 1.53 nm² by 25 Å, with a dipole correction. Its k-mesh is 2×2 shifted for structures and 3×3 shifted for energies, which are extrapolated from a Gaussian smearing of 0.2 eV. Each energy had a search for lower electronic states. rev-vdW-DF2's also tested for a magnet, and the other methods have spin only where it found one. Wavenumbers are with the slab held still, so by the reduced mass the stretch of a bond to one of its atoms is too low, by up to about half where that atom is much the lighter. Reactants and products are each at their lowest found, and apart, from runs that aren't among those timed here. Atoms count as bonded within 1.22 times the sum of their covalent radii plus 0.1 Å, and hollows of different stacking aren't told apart.", "search": "The learned potential PET-MAD began 18 scans and 40 guesses with the bonds half made, and refined the lowest, which it also tried at 24 other places. Another learned potential climbed from 32 copies of the lowest tops. DFT tried 3 of the lowest paths, and a lower one may exist. Moves between sites and conformers are taken to be faster than the step. One calculator jumped between all these structures, which is the likely cause of any warning on its trajectory's energy.", "known_errors": ["Against 15 barriers of small molecules on Ru, Rh, Ir and NiAl, derived from measurements (three are those of functionals that match molecular beams, one of them RPBE), the mean absolute error was 0.41 eV (46% of the mean size) in rev-vdW-DF2, 0.50 (55%) in r²SCAN+rVV10, 0.35 (39%) in optB88-vdW and 0.16 (18%) in RPBE. On average rev-vdW-DF2 put the 7 from the gas 0.56 eV (77%) too low, the 5 splittings on the surface 0.29 eV (31%) too low and the 3 recombinations 0.28 eV (22%) too high. In rev-vdW-DF2, 29 differences between them of over 0.2 eV (0.87 on average) were 58% off, and 86% had the right sign. So rev-vdW-DF2 missed our pass mark (0.2 eV and 25%, with differences under 50% off and 85% right in sign). RPBE met it. Trends between faces are barely tested. No measured case had a halogen, a precursor or a large ligand, or was on Mo or a silicide.", "In all 26 whole reactions that were checked against tabulated enthalpies (of metal halides, carbonyls and RuO₄), all four methods put the way from the gaseous precursor to the film too far uphill, by a mean 1.6 to 1.9 eV a molecule (47% to 57% of the mean size). Their spread doesn't show this error, and how it's shared among the steps is unknown.", "A random 162 steps were searched again on PET-MAD alone, about three times as hard and from another seed. In rev-vdW-DF2 its top was over 0.1 eV lower (about 14% of a typical barrier) in 24, and that much higher in 11. Only 10 of the lower ones were converged saddles that lead to the products, and those were at most 0.5 eV lower.", "As a test of the program alone, VASP made r²SCAN+rVV10 single points on the same structures for 1099 steps of smaller fragments without spin. Its barriers differed from our DFT code's by a mean 0.004 eV (0.6% of their mean size), and by at most 0.03."], "outcome": "The top is a saddle that was converged on DFT's forces, with a negative curvature along its mode. DFT relaxations from its two sides gave the structures before and after it. Those could stop at 0.05 eV/Å, so either may be a shelf and no true minimum.", "top_above_the_reactants_eV": {"rev-vdW-DF2": 1.6, "r²SCAN+rVV10": 1.75, "optB88-vdW": 1.49, "RPBE": 1.68, "range": "0.26 eV, 16% of their mean size (0.26 eV without RPBE)"}, "reaction_energy_eV": {"rev-vdW-DF2": 0.36, "r²SCAN+rVV10": 0.45, "optB88-vdW": 0.37, "RPBE": 0.64, "range": "0.28 eV, 62% of their mean size (0.09 eV without RPBE)", "signs": "agree"}, "rates": {"about": "By transition-state theory, at kT/h over the highest in free energy of the top and the two sides, with no tunnelling, diffusion or count of equivalent paths. Where two fragments meet, a constant is per site, and is to be multiplied by both coverages. The adsorbate's atoms vibrate harmonically on a rigid slab, with imaginary modes and those under 50 cm⁻¹ raised to that, which understates the entropy of what is loosely bound.", "°C": [200, 300, 400], "forward": {"rev-vdW-DF2_zero_point_change_to_the_top_eV": 0.0, "rev-vdW-DF2_prefactor_over_the_top_at_300_°C_per_s": "1.6e+12", "log10_rate_constant_per_s": {"rev-vdW-DF2": [-4.8, -1.8, 0.2], "r²SCAN+rVV10": [-6.4, -3.2, -0.9], "optB88-vdW": [-3.7, -0.9, 1.0], "RPBE": [-5.7, -2.5, -0.4], "range": [2.7, 2.3, 1.9], "range_without_RPBE": [2.7, 2.3, 1.9]}}, "backward": {"rev-vdW-DF2_zero_point_change_to_the_top_eV": -0.05, "rev-vdW-DF2_prefactor_over_the_top_at_300_°C_per_s": "9.1e+12", "log10_rate_constant_per_s": {"rev-vdW-DF2": [0.3, 2.5, 4.1], "r²SCAN+rVV10": [-0.4, 2.0, 3.6], "optB88-vdW": [1.4, 3.5, 4.9], "RPBE": [2.4, 4.3, 5.6], "range": [2.8, 2.3, 2.0], "range_without_RPBE": [1.8, 1.5, 1.3]}}}, "in_rev-vdW-DF2": {"apart": {"Ta(CH3C(CH2)(CH3)N)*": "Ta to 4 Si and 2 Ta; N to 1 Si and 1 Ta", "Ta*": "Ta to 5 Si and 2 Ta", "CH3C(CH2)(CH3)N*": "C to 1 Si; N to 2 Si and 1 Ta"}, "along_the_path": {"before": {"eV_against_the_top_on_the_structures_mesh": -1.13, "parting_Ta1–N14_Å": 2.12, "bonded": "Ta to 5 Si and 2 Ta; C to 1 Si; N to 1 Si and 1 Ta"}, "top": {"eV_against_the_top_on_the_structures_mesh": 0.0, "parting_Ta1–N14_Å": 2.96, "bonded": "Ta to 6 Si and 2 Ta; C to 1 Si (×2); N to 1 Si and 1 Ta"}, "after": {"eV_against_the_top_on_the_structures_mesh": -0.2, "parting_Ta1–N14_Å": 3.88, "bonded": "Ta to 5 Si and 3 Ta; C to 1 Si; N to 1 Si and 1 Ta"}}, "at_the_top": {"bonds_to_the_slab_Å": {"Ta1–Si(s)": [2.33, 2.54, 2.57, 2.94, 2.96, 3.1], "Ta1–Ta(s)": [2.76, 3.48], "C2–Si(s)": [1.92], "C5–Si(s)": [2.41], "N14–Si(s)": [1.8], "N14–Ta(s)": [2.06]}, "own_bonds_Å": {"C2–C5": 1.56, "C5–C6": 1.52, "C5–C10": 1.53, "C5–N14": 1.52}, "bader_charge_e": -1.08, "bader_charges_e": {"Ta1": 0.73, "C2": -0.63, "C5": 0.32, "C6": 0.03, "C10": 0.01, "N14": -1.51}, "work_function_eV": {"clean": 4.94, "with_it": 4.25}, "d_band_centre_of_the_bonded_atoms_when_clean_eV": 0.6, "largest_move_of_a_slab_atom_Å": 0.97, "wavenumbers_cm-1": "13 53 105 127 134 148 170 237 269 328 361 390 450 466 548 647 682 814 852 890 915 958 1001 1029 1106 1178 1209 1316 1354 1384 1394 1425 1434 1441 2654 2928 2962 2967 2998 3010 3016 3024", "structure_Å": "Ta1 0.00 0.00 0.13; C2 -2.01 2.44 2.61; H3 -2.54 3.35 2.94; H4 -2.29 1.61 3.28; C5 -0.49 2.70 2.44; C6 0.02 3.96 3.12; H7 -0.54 4.84 2.76; H8 1.09 4.13 2.88; H9 -0.09 3.90 4.21; C10 0.32 1.48 2.89; H11 0.22 1.29 3.97; H12 -0.09 0.54 2.41; H13 1.39 1.58 2.64; N14 -0.42 2.82 0.93; Si(s) -0.86 -1.24 -2.41; Si(s) -0.24 1.38 -1.74; Ta(s) 0.97 -2.88 -1.56; Ta(s) -2.60 0.12 -0.80; Si(s) 2.37 -0.79 -0.50; Si(s) 2.39 1.70 -0.08; Si(s) -1.33 -2.16 0.03; Si(s) -2.10 2.20 0.71; Ta(s) 0.69 3.61 -0.62"}}, "doubts": ["Some of these results are doubtful; see the notes after them."], "notes_on_the_results": {"doubts": ["On a rigid slab the saddle has no imaginary mode, so its lowest one is left out of the rates.", "The top moves an atom of the slab by 0.97 Å, so it doesn't simply lie on the face as that was cut."]}, "run_times": ["a search for a fragment's poses with the learned potential PET-MAD (101 atoms): 1,327 s on 16 vCPUs (Intel Xeon).", "a search for a step's saddles with the learned potential PET-MAD (101 atoms): 1,061 s on 16 vCPUs (AMD EPYC).", "rev-vdW-DF2 search for a saddle and its ends in our DFT code, with the learned potential PET-MAD choosing the steps (101 atoms): 1,816 s on 16 vCPUs (Intel Xeon).", "rev-vdW-DF2 relaxation of a slab in our DFT code (87 atoms): 36 s on 16 vCPUs (AMD EPYC).", "rev-vdW-DF2 single point on a slab in our DFT code, with a search for lower electronic states, 3 runs (87 to 101 atoms): 24 to 638 s each on 16 vCPUs (AMD EPYC, Intel Xeon).", "r²SCAN+rVV10 single point on a slab in our DFT code, with a search for lower electronic states, 2 runs (87 to 101 atoms): 135 to 380 s each on 16 vCPUs (AMD EPYC, Intel Xeon).", "optB88-vdW single point on a slab in our DFT code, with a search for lower electronic states, 2 runs (87 to 101 atoms): 43 to 115 s each on 16 vCPUs (AMD EPYC, Intel Xeon).", "RPBE single point on a slab in our DFT code, with a search for lower electronic states, 2 runs (87 to 101 atoms): 48 to 88 s each on 16 vCPUs (AMD EPYC).", "searches for saddles and their ends with a learned potential, and not DFT (101 atoms): 27 s on one shared H100.", "rev-vdW-DF2 force constants of an adsorbate by finite differences in our DFT code, 3 runs (101 atoms): 826 to 924 s each on 16 vCPUs (AMD EPYC, Intel Xeon)."]}